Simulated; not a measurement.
{"formula": "Ba2AgInTe5", "space_group": "Cmc2_1", "property": "spin–orbit splittings at the band edges", "method": {"name": "r²SCAN with spin–orbit coupling", "program": "dft", "known_error": "In our tests on 11 semiconductors with no atom heavier than tellurium, r²SCAN's split-off energies were typically 5% under the measured ones (in Carrier and Wei, arXiv:cond-mat/0403409), while its gaps are usually too narrow, and its spin splittings have had only one test against measurement (Sakano et al., arXiv:1205.3005)."}, "notes": ["The bands, and so the gap, were made self-consistent with spin–orbit coupling, with no atom moved.", "Coordinates of k are in the reciprocal axes of the conventional cell.", "The remaining notes are on the crystal's structure and ground state.", "r²SCAN+rVV10 puts Cu's and Ag's filled d levels too high, so such a compound's gap is typically 0.6 to 1.1 eV too narrow, and can close."], "caution": "Some of these results are doubtful; see the notes after them.", "structure": {"cell": {"a": 4.811, "b": 21.367, "c": 13.002}, "sites": [["Ag", "4a", 0, 0.2466, 0], ["Ba", "4a", 0, 0.0649, 0.3713], ["Ba", "4a", 0, 0.1548, 0.7189], ["In", "4a", 0, 0.4268, 0.5366], ["Te", "4a", 0, 0.0189, 0.1144], ["Te", "4a", 0, 0.2983, 0.5732], ["Te", "4a", 0, 0.318, 0.8092], ["Te", "4a", 0, 0.375, 0.0335], ["Te", "4a", 0, 0.4435, 0.3255]], "relaxed_in": "r²SCAN+rVV10", "starting_structure": "a calculated one from the Alexandria database"}, "values": {"r²SCAN_gap_without_the_coupling_eV": 0.57, "r²SCAN_gap_with_the_coupling_eV": 0.52, "valence_top_at": "near k = (0, 0.5, 0)", "conduction_bottom_at": "near k = (0, 0.5, 0)", "valence_spin_splitting_meV": 6, "valence_spin_splitting_coefficient_α_eV_Å": 0.22, "conduction_spin_splitting_meV": 20}, "ground_state": {"method": "r²SCAN+rVV10", "program": "dft", "energy_above_hull_meV_per_atom": 81, "magnetic_order": "none"}, "notes_on_the_results": {"notes": ["r²SCAN's gap with the coupling, 0.52 eV, is well under HSE06's with spin–orbit coupling, 0.88, which can make the spin splittings many times too large.", "Without the coupling, neither edge is a threefold level that lies clear of the other bands, so no split-off energy is given.", "Spins at the valence edge: the band's two branches lie 6.1 meV apart. The edge lies 0.098 Å⁻¹ from the zone-boundary point k = (0, 1, 0), where time reversal makes them meet, and 1.5 meV higher than the band there. Near that point they part by 2αk, with a linear coefficient α of 0.22 eV Å along [1 0 0] and next to nothing across it. The edge was found in a direction in which α is under 0.05 eV Å. The spins keep mostly to one axis, along [0 1 0]. Their component along it makes up 98% of their squared length, with each direction of k weighted by its splitting squared. Rashba's pattern makes up 64% of the spins' squared length, with the same weights.", "Spins at the conduction edge: the band's two branches lie 20 meV apart. The edge lies 0.147 Å⁻¹ from Γ, where time reversal makes them meet, and 79 meV lower than the band there. That is more than the splitting, so the edge has been moved by something else, and no linear coefficient describes it. Close to Γ the band's branches part by 2αk, with α of 0.43 eV Å along [1 0 0], 0.31 along [0 1 0], and next to nothing at right angles to both, which doesn't count as the edge's."]}, "run_times": {"this_property": ["r²SCAN single point (18 atoms, 20 k-points): 27 s on 4 vCPUs (AMD EPYC).", "r²SCAN single point (18 atoms, 81 k-points): 18 s on 16 vCPUs (AMD EPYC).", "r²SCAN single point with band energies, 3 runs (18 atoms, 40 k-points): from 24 s (bands at 19 k-points) to 62 s (bands at 67 k-points) on 16 vCPUs (AMD EPYC), summing to 1.9 min.", "r²SCAN+SOC single point with band energies (18 atoms, 24 k-points, with a search for the band edges over many further k-points): 2.9 min on 16 vCPUs (Intel Xeon).", "Together these used 83 vCPU-minutes."]}}